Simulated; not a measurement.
{"formula": "CaHAsO4·H2O", "space_group": "Pbcn", "property": "point defect", "of": {"defect": "O vacancy", "site_is_one_of": [["O", "8d", 0.0438, 0.303, 0.577], ["O", "8d", 0.0448, 0.3677, 0.364], ["O", "8d", 0.1074, 0.0051, 0.6595], ["O", "8d", 0.2037, 0.0626, 0.465], ["O", "8d", 0.2181, 0.3533, 0.7943]]}, "method": {"name": "HSE06 supercell at one k-point, with the atoms held where r²SCAN+rVV10 left them after a search in PBEsol, and corrected for its size", "program": "VASP 6.6.1, with our DFT code for the band gap and the permittivities, and pydefect 0.10.1 for the correction", "known_error": "Seven anion vacancies' levels were 0.5 eV from measured ones on average."}, "notes": ["Only the nearest neighbours are listed, so longer bonds may be left out.", "The remaining notes are on the crystal's structure and ground state.", "The gap in r²SCAN+rVV10 is typically 20 to 30% too narrow, by our tests."], "caution": "Some of these results are doubtful; see the notes after them.", "structure": {"cell": {"a": 6.877, "b": 7.885, "c": 15.766}, "sites": [["Ca", "8d", 0.1238, 0.1844, 0.0459], ["H", "8d", 0.0841, 0.1254, 0.6498], ["H", "8d", 0.172, 0.0126, 0.2137], ["H", "8d", 0.1857, 0.236, 0.3118], ["As", "8d", 0.1258, 0.4393, 0.8875], ["O", "8d", 0.0438, 0.303, 0.577], ["O", "8d", 0.0448, 0.3677, 0.364], ["O", "8d", 0.1074, 0.0051, 0.6595], ["O", "8d", 0.2037, 0.0626, 0.465], ["O", "8d", 0.2181, 0.3533, 0.7943]], "relaxed_in": "r²SCAN+rVV10", "starting_structure": "a measured one from the Crystallography Open Database"}, "values": {"host_band_gap_eV": 6.28, "stable_charges": [2, 0], "further_charges_may_be_stable": true, "transition_levels": [{"charges": "+2/0", "above_valence_band_eV": 3.39, "below_conduction_band_eV": 2.88}]}, "ground_state": {"method": "r²SCAN+rVV10", "program": "our DFT code", "energy_above_hull_meV_per_atom": 5, "magnetic_order": "none"}, "notes_on_the_results": {"notes": ["Charges from +2 to 0 were calculated, in a supercell of 160 atoms whose images lie 10.5 Å apart. There, at one mean-value k-point, away from Γ, VASP relaxed ten defect structures with PBEsol, and then, with r²SCAN+rVV10, the best at each charge that the defect held. A relaxation stops, often at its first step in the second functional, once it is predicted to gain under 4 meV more in the first or 8 meV in the second, and that gain is counted. One that runs out of steps may have up to 50 meV left. The size correction (after Kumagai and Oba) uses a static permittivity of 6.5 to 8.1 by axis. Of the five sites that O has, only three were calculated.", "VASP then ran HSE06 on three of the defect's structures and on the perfect cell, with the atoms held. Those are the states that were stable in r²SCAN or might become so, and the hybrid hasn't tested any other charge. The valence-band top is the perfect cell's highest level, moved by r²SCAN's step from its k-point to the true top, and the gap of 6.3 eV is HSE06's by our DFT code.", "As the Fermi level rises through the gap, the defect's charge goes from +2 to 0. (+2/0) lies 3.39 eV above the valence-band top and 2.88 eV below the conduction-band bottom. It takes more than one electron at once (negative U), and there the charge +1 lies 1.14 eV higher. No negative state was found to be stable in the gap.", "Counting from the valence-band top, the study from r²SCAN+rVV10's energies, in the same gap, has (+2/0) at 3.23 eV.", "At a charge of +2, one H atom nearby moves 1.5 Å away from the site, and then has 1 O at 0.99 Å, while one other H atom moves 1.5 Å away from the site. At a charge of 0, its 2 nearest H (at first 0.97 Å away) move about 0.55 Å inwards.", "At a charge of +2, HSE06 leaves a force of 0.9 eV/Å, net of any in the perfect cell, on an atom, so that state might gain up to some tenths of an eV by relaxing.", "It didn't settle on every site, so a lower one may have been missed. No run was made at a negative charge, since the search stops where PBEsol shows no level of the defect's own for more electrons, so such a state isn't ruled out.", "HSE06 often makes so wide a gap too narrow, by a few tenths of an eV or, in the widest, by over 2 eV, so levels may lie further from one edge or both than is given, and one just inside the true gap may be missed."]}, "run_times": {"this_property": ["Our DFT code, r²SCAN single point, 2 runs (80 atoms): 17 s (12 k-points) and 28 s (48 k-points) on 16 vCPUs (AMD EPYC).", "Our DFT code, r²SCAN single point with band energies, 3 runs (80 atoms): from 13 s (30 k-points, bands at 4 k-points) to 34 s (12 k-points, bands at 22 k-points) on 16 vCPUs (AMD EPYC), summing to 66 s.", "Our DFT code, HSE06 single point with band energies (80 atoms, 8 k-points, bands at 1 k-point): 3.0 min on 32 vCPUs (AMD EPYC).", "Our DFT code, r²SCAN DFPT Γ-point phonons, permittivity and Born charges with their ground state (80 atoms, 12 k-points, further k-points of its own for the field's response): 3.4 min on 16 vCPUs (AMD EPYC).", "pydefect, finite-size charge corrections, 9 runs: 2 to 4 s each on 4 vCPUs, summing to 20 s.", "Its runs, timed or not, include those on the perfect crystal, and the semilocal search for the defect's structures."]}}